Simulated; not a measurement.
{"formula": "Mg3Pt2In", "space_group": "Cmmm", "property": "plasma frequency and Fermi velocity", "method": {"name": "r²SCAN", "program": "The DFT code and BoltzTraP2 26.3.1", "known_error": "In our tests on 28 metals, its plasma frequencies missed the measured ones by 13% in the median and were mostly too high, most of all in the magnets Fe and FeSn, at 1.7 and 2.6 times the measured."}, "notes": ["BoltzTraP2 interpolated the bands from 774 irreducible k-points. The sums over the Fermi surface are at 300 K, without spin–orbit coupling. The plasma frequency is Drude's, unscreened. All electrons are taken to have one mean free path λ, which isn't calculated. Correlations that make electrons heavier are left out."], "structure": {"cell": {"a": 4.264, "b": 12.877, "c": 3.783}, "sites": [["Mg", "2a", 0, 0, 0], ["Mg", "4j", 0, 0.1786, 0.5], ["Pt", "4i", 0, 0.3374, 0], ["In", "2c", 0.5, 0, 0.5]], "relaxed_in": "r²SCAN", "starting_structure": "a calculated one from the Alexandria database"}, "values": {"plasma_frequency_eV": 6.0, "rms_fermi_velocity_1e5_m_per_s": 8.91, "resistivity_times_mean_free_path_1e-16_ohm_m2": 12.6, "lowest_plasma_frequency_eV": 5.74, "highest_plasma_frequency_eV": 6.29, "resistivity_times_mean_free_path_along_best_axis_1e-16_ohm_m2": 11.8, "resistivity_times_mean_free_path_along_worst_axis_1e-16_ohm_m2": 13.9}, "ground_state": {"method": "r²SCAN", "program": "dft", "energy_above_hull_meV_per_atom": 117, "magnetic_order": "none"}, "notes_on_the_results": {"notes": ["The plasma frequency is 6.29 eV along a, 5.95 along b and 5.74 along c, with a root mean square of 6.00. On their own k-mesh, these sums have 0.30 states per eV and atom at the Fermi level.", "The resistivity times λ is 11.8 × 10⁻¹⁶ Ω m² along a, 12.3 along b and 13.9 along c, with a harmonic mean of 12.6.", "The remaining notes are on the crystal's structure and ground state.", "Another structure of this formula, one built by analogy with a form of Mg₃Pt₂Al, in space group Fd-3m, lies 81 meV per atom below the crystal."]}, "run_times": {"this_property": ["r²SCAN single point with band energies (6 atoms, 432 k-points, bands at 129 k-points): 26 s on 4 vCPUs (Intel Xeon).", "r²SCAN single point with band energies, 4 runs (6 atoms, 432 k-points): from 6 s (bands at 335 k-points) to 13 s (bands at 320 k-points) on 16 vCPUs (Intel Xeon), summing to 39 s.", "BoltzTraP2, band interpolation and Boltzmann transport, 3 runs (6 atoms, 5 bands): from 9 s (129 irreducible k-points) to 14 s (774 irreducible k-points) on 4 vCPUs (AMD EPYC), summing to 34 s.", "Together these used 14 vCPU-minutes."]}}